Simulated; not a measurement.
{"formula": "Co2AsP", "space_group": "Pmn2_1", "property": "plasma frequency and Fermi velocity", "method": {"name": "r²SCAN", "program": "The DFT code and BoltzTraP2 26.3.1", "known_error": "In our tests on 28 metals, its plasma frequencies missed the measured ones by 13% in the median and were mostly too high, most of all in the magnets Fe and FeSn, at 1.7 and 2.6 times the measured."}, "notes": ["BoltzTraP2 interpolated the bands from 340 irreducible k-points. The sums over the Fermi surface are at 300 K, without spin–orbit coupling. The plasma frequency is Drude's, unscreened. All electrons are taken to have one mean free path λ, which isn't calculated. Correlations that make electrons heavier are left out.", "These are the figures of the magnetic order that is given, and can change much with that order.", "The remaining notes are on the crystal's structure and ground state.", "r²SCAN puts the magnetic metals Cr, Fe and Co too low in energy beside many of their compounds, so one that has been made can seem unstable, most of all where that element is among its competing phases."], "caution": "The crystal's structure or ground state is in some doubt; see the notes after the results.", "structure": {"cell": {"a": 3.345, "b": 5.152, "c": 5.684}, "sites": [["Co", "2a", 0, 0.2386, 0], ["Co", "2a", 0, 0.7635, 0.0959], ["As", "2a", 0, 0.5524, 0.7151], ["P", "2a", 0, 0.0501, 0.3827]], "relaxed_in": "r²SCAN", "starting_structure": "a calculated one from the Open Quantum Materials Database"}, "values": {"plasma_frequency_eV": 3.69, "rms_fermi_velocity_1e5_m_per_s": 4.52, "resistivity_times_mean_free_path_1e-16_ohm_m2": 17.4, "lowest_plasma_frequency_eV": 3.0, "highest_plasma_frequency_eV": 4.2, "resistivity_times_mean_free_path_along_best_axis_1e-16_ohm_m2": 13.2, "resistivity_times_mean_free_path_along_worst_axis_1e-16_ohm_m2": 25.6, "spin_polarisation_of_current_percent": 23}, "ground_state": {"method": "r²SCAN", "program": "dft", "energy_above_hull_meV_per_atom": 76, "magnetic_order": "ferromagnetic"}, "notes_on_the_results": {"notes": ["The plasma frequency is 4.20 eV along a, 3.78 along c and 3.00 along b, with a root mean square of 3.69.", "The resistivity times λ is 13.2 × 10⁻¹⁶ Ω m² along a, 17.2 along c and 25.6 along b, with a harmonic mean of 17.4.", "The mean plasma frequency is 2.90 eV for the majority spin and 2.29 eV for the minority spin, which add in squares. In these sums the two spins have 0.23 and 0.08 states per eV and atom, with root-mean-square velocities of 4.13 and 5.49 × 10⁵ m/s. With one relaxation time, the current's spin polarisation is 23%, in favour of the majority spin.", "The remaining notes are on the crystal's structure and ground state.", "DFT often gives a metal weak moments that the real one lacks, so this one's may not be real."]}, "run_times": {"this_property": ["r²SCAN single point with band energies, 3 runs (8 atoms, 1,024 k-points, spin-polarised): from 29 s (bands at 140 k-points) to 59 s (bands at 320 k-points) on 16 vCPUs, summing to 2.2 min.", "BoltzTraP2, band interpolation and Boltzmann transport, 2 runs (8 atoms, 10 bands): 6 s (140 irreducible k-points) and 7 s (340 irreducible k-points) on 4 vCPUs (AMD EPYC).", "Together these used 37 vCPU-minutes."]}}